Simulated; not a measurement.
{"formula": "Zr", "space_group": "P6_3/mmc", "property": "the elastic constants, and the bulk, shear and Young's moduli", "method": {"name": "small strains, starting from the crystal as relaxed in optB88-vdW", "program": "VASP 6.6.1", "run_in": "optB88-vdW", "as_run": ["VASP strained the relaxed crystal, in optB88-vdW."], "in_general": "The cell is strained slightly along each independent direction, its atoms are relaxed, and the elastic constants are read from the stresses, in the ground state's own method and magnetic order. The moduli are Hill's means for a dense polycrystal at 0 K. They say how a perfect crystal gives at first, and nothing of when it yields or breaks. Our DFT code, VASP or ABINIT gives the forces and stresses, and our own scripts fit the constants to them. Outside our DFT code they also relax the atoms, and they correct VASP's stress for its cutoff."}, "notes": ["VASP strained the relaxed crystal, in optB88-vdW."], "values": {"bulk_modulus_in_GPa": 97, "shear_modulus_in_GPa": 32, "Young's_modulus_in_GPa": 86}, "structure": {"cell": {"a": 3.216, "c": 5.156}, "sites": [["Zr", "2c", "1/3", "2/3", 0.25]], "relaxed_in": "optB88-vdW", "starting_structure": "a measured one from the Crystallography Open Database"}, "notes_on_the_results": {"notes": ["Elastic constants in GPa (atoms relaxed under strains of about 2%, x along a and y in the plane of a and b): C₁₁ = 144, C₁₂ = 67.4, C₁₃ = 71.0, C₃₃ = 165, C₄₄ = 22.4.", "A polycrystal, by Hill's mean: bulk modulus 96.8 GPa, shear modulus 31.7 GPa, Young's modulus 85.7 GPa, Poisson's ratio 0.35."]}, "run_times": {"this_calculation": ["The learned potential PET-OMat, finite-difference Hessian to precondition DFT's relaxation, 4 runs (2 atoms): 1 to 11 s each on 4 vCPUs (AMD EPYC), summing to 24 s.", "VASP, optB88-vdW relaxation in a fixed cell for the elastic constants, 4 runs (2 atoms, 10,000 k-points): from 66 s (1 step) to 19 min (5 steps) on 16 vCPUs (AMD EPYC), summing to 37 min.", "Together these used 10 vCPU-hours."]}}